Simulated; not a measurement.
{"formula": "BaPd2InGa", "space_group": "P4/nmm", "property": "plasma frequency and Fermi velocity", "method": {"name": "r²SCAN", "program": "The DFT code and BoltzTraP2 26.3.1", "known_error": "In our tests on 28 metals, its plasma frequencies missed the measured ones by 13% in the median and were mostly too high, most of all in the magnets Fe and FeSn, at 1.7 and 2.6 times the measured."}, "notes": ["BoltzTraP2 interpolated the bands from 550 irreducible k-points. The sums over the Fermi surface are at 300 K, without spin–orbit coupling. The plasma frequency is Drude's, unscreened. All electrons are taken to have one mean free path λ, which isn't calculated. Correlations that make electrons heavier are left out."], "values": {"plasma_frequency_eV": 3.99, "rms_fermi_velocity_1e5_m_per_s": 5.07, "resistivity_times_mean_free_path_1e-16_ohm_m2": 17.1, "lowest_plasma_frequency_eV": 2.72, "highest_plasma_frequency_eV": 4.49, "resistivity_times_mean_free_path_along_best_axis_1e-16_ohm_m2": 13.6, "resistivity_times_mean_free_path_along_worst_axis_1e-16_ohm_m2": 35.5}, "structure": {"origin_choice": 2, "cell": {"a": 4.779, "c": 10.13}, "sites": [["Ba", "2c", 0.25, 0.25, 0.2477], ["Pd", "2a", 0.75, 0.25, 0], ["Pd", "2c", 0.25, 0.25, 0.5974], ["In", "2c", 0.25, 0.25, 0.8724], ["Ga", "2b", 0.75, 0.25, 0.5]], "relaxed_in": "r²SCAN", "starting_structure": "a calculated one from the Open Quantum Materials Database"}, "ground_state": {"method": "r²SCAN", "program": "dft", "energy_above_hull_meV_per_atom": 75, "magnetic_order": "none"}, "notes_on_the_results": {"notes": ["The plasma frequency is 4.49 eV in the ab plane and 2.72 along c, with a root mean square of 3.99. On their own k-mesh, these sums have 0.55 states per eV and atom at the Fermi level.", "The resistivity times λ is 13.6 × 10⁻¹⁶ Ω m² in the ab plane and 35.5 along c, with a harmonic mean of 17.1."]}, "run_times": {"this_property": ["r²SCAN single point with band energies (10 atoms, 192 k-points, bands at 40 k-points): 35 s on 4 vCPUs (Intel Xeon).", "r²SCAN single point with band energies, 6 runs (10 atoms, 192 k-points): from 10 s (bands at 228 k-points) to 27 s (bands at 550 k-points) on 16 vCPUs, summing to 2.0 min.", "BoltzTraP2, band interpolation and Boltzmann transport, 4 runs (10 atoms, 10 bands): from 4 s (40 irreducible k-points) to 8 s (550 irreducible k-points) on 4 vCPUs (Intel Xeon), summing to 24 s.", "Together these used 36 vCPU-minutes."]}}